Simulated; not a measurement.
{"formula": "La6Sn3N2", "space_group": "I4/mmm", "property": "orbital make-up of the electronic states", "method": {"name": "r²SCAN, with Löwdin's projections of the states", "program": "our DFT code", "known_error": "In our tests on 61 crystals, our DFT code and VASP agreed within 0.05 eV on a centre and 1 point on a share nine times in ten, but another choice of orbitals often changes a share by 10 to 60% of itself, and typically moves a centre by 0.1 eV, or by 0.3 for an early metal's d and 0.7 for a metal's p."}, "notes": ["Our DFT code projects the states on free atoms' orbitals, made orthogonal by Löwdin's method, and our own script averages over energy, so counts and shares are approximate.", "A shell's centre is the mean energy of the middle 80% of its filled states, over all its element's atoms, and its marks are the means around their 10% and 90% points. Its count includes its share of the bonds, so a formally empty shell has one too.", "What a shell has below the lowest energy that is counted, as in the 2s bands of N, O and F, is left out, so its count can be short.", "Energies are from the Fermi level, and states are counted down to −12 eV, or −17 for Sn 5s. A shell may have gaps between its marks, so its centre is a mean and needn't be a level. Weight in a distant band can pull a mark far out, and the centre too.", "Densities of states are of both spins, and are converged to about 5%, except beside narrow peaks and in dips. Those at the Fermi level are averaged over about 0.1 eV, so beside a steep edge they take in its tail.", "The rest of the states lies in shells that aren't named, such as most elements' outer s, or in no orbital, as between the atoms. Most metals' empty p shells aren't projected on, so their neighbours' counts and shares take in part of that weight.", "The d shell of La is wide enough to take in part of the neighbours' states, so its weight in the filled states and at the Fermi level can be too high.", "The f shell of La is empty in the free atom, so its count is mixed in from other states, and its weight in the filled states and at the Fermi level depends much on the projection.", "These states are calculated without spin–orbit coupling, which would split Sn 5p."], "caution": "The crystal's structure or ground state is in some doubt; see the notes after the results.", "values": {"filled_shells": {"La 5d": {"electrons_per_atom": 1.7, "centre_eV": -1.96, "lower_mark_eV": -5.1, "upper_mark_eV": -0.6}, "La 4f": {"electrons_per_atom": 0.2, "centre_eV": -1.66, "lower_mark_eV": -3.4, "upper_mark_eV": -0.4}, "Sn 5s": {"electrons_per_atom": 1.4, "centre_eV": -6.63, "lower_mark_eV": -6.9, "upper_mark_eV": -5.9}, "Sn 5p": {"electrons_per_atom": 3.1, "centre_eV": -1.16, "lower_mark_eV": -2.2, "upper_mark_eV": -0.5}, "N 2p": {"electrons_per_atom": 3.9, "centre_eV": -2.81, "lower_mark_eV": -3.6, "upper_mark_eV": -1.8}}, "states_at_the_fermi_level_per_eV_per_atom": 0.14, "mean_states_per_eV_per_atom_in_ranges_from_the_fermi_level": {"−1.5 to 0 eV": 0.77, "−0.3 to 0 eV": 0.2, "0 to 0.3 eV": 0.16, "0 to 1.5 eV": 0.59}, "shares_at_the_fermi_level_percent": {"La 5d": 43, "Sn 5p": 38, "La 4f": 10, "N 2p": 4, "the rest": 4}, "states_at_the_fermi_level_per_eV_per_atom_of_its_element": {"La 5d": 0.11, "La 4f": 0.026, "Sn 5s": 0.002, "Sn 5p": 0.19, "N 2p": 0.028}}, "structure": {"cell": {"a": 4.997, "c": 26.428}, "sites": [["La", "4e", 0, 0, 0.3054], ["La", "8g", 0, 0.5, 0.0851], ["Sn", "2a", 0, 0, 0], ["Sn", "4e", 0, 0, 0.1752], ["N", "4e", 0, 0, 0.3938]], "relaxed_in": "r²SCAN", "starting_structure": "a calculated one from the Alexandria database"}, "ground_state": {"method": "r²SCAN", "program": "our DFT code", "energy_above_hull_meV_per_atom": 0, "magnetic_order": "none"}, "notes_on_the_results": {"notes": ["Within 1.5 eV of the Fermi level the density of states, per eV and atom and averaged over about 0.1 eV, is highest (1.27) at −0.95 eV. It stays above half of that from −1.93 to −0.38 eV, which reaches beyond those 1.5 eV. Within 1.5 eV of the Fermi level it is lowest (0.12) at +0.05 eV.", "The remaining notes are on the crystal's structure and ground state.", "The ground state's bands, in r²SCAN, touch or overlap only slightly, and that functional can close a real gap."]}, "run_times": {"this_property": ["Our DFT code, r²SCAN single point with density of states (11 atoms, 7×7×7 k-mesh, 14×14×14 k-mesh for the density of states): 55 s on 16 vCPUs (AMD EPYC)."]}}